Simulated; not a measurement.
{"formula": "Li2MgHfS4", "space_group": "I-4m2", "property": "refractive index and optical absorption", "method": {"name": "r²SCAN by independent particles, moved to HSE06's gap, without excitons, local fields, phonons or spin–orbit coupling", "program": "dft", "known_error": "In our tests on 54 crystals with direct gaps over 1.2 eV, it missed the refractive index measured below the gap by 3% on average, while Abbe numbers were about a quarter too high, and absorption near the edge was often only half the measured."}, "notes": ["The onsets share the error of HSE06's gap. In our tests on 150 semiconductors to which it gave 1 to 4 eV, HSE06 missed the measured gap by 0.3 eV on average, and was up to about 1 eV too narrow in ionic ones.", "The remaining notes are on the crystal's structure and ground state.", "The gap in r²SCAN is typically 20 to 30% too narrow, by our tests."], "caution": "Some of these results are doubtful; see the notes after them.", "values": {"refractive_index_at_long_wavelengths": 2.51, "electronic_permittivity": 6.29, "refractive_index_at_589_nm": 2.71, "refractive_index_at_589_nm_by_polarisation": {"across c": 2.72, "along c": 2.69}, "birefringence_at_long_wavelengths": 0.012, "birefringence_at_589_nm": 0.023, "abbe_number": null, "onset_of_direct_absorption_at_1_per_μm_eV": 2.76, "onset_above_band_gap_eV": 1.0, "onset_of_direct_absorption_at_10_per_μm_eV": 3.32, "direct_absorption_at_589_nm_per_μm": 0.48, "efficiency_of_an_ideal_solar_cell_0.5_μm_thick_by_direct_absorption_percent": 11.3}, "structure": {"cell": {"a": 5.141, "c": 10.625}, "sites": [["Li", "2a", 0, 0, 0], ["Li", "2c", 0, 0.5, 0.25], ["Mg", "2b", 0, 0, 0.5], ["Hf", "2d", 0, 0.5, 0.75], ["S", "4e", 0, 0, 0.2557], ["S", "4f", 0, 0.5, 0.5145]], "relaxed_in": "r²SCAN", "starting_structure": "a calculated one, made by putting other elements into a structure from the Materials Project or the Crystallography Open Database and relaxing it with the learned potential PET-OMat"}, "ground_state": {"method": "r²SCAN", "program": "dft", "energy_above_hull_meV_per_atom": 51, "magnetic_order": "none"}, "notes_on_the_results": {"notes": ["Every transition is moved up by 0.52 eV, which makes the least direct gap 1.77 eV, as in HSE06. That is also its band gap, to within 0.02 eV.", "The transition across r²SCAN's least direct gap, at Γ, is forbidden or nearly so: its Kane energy 2|p|²/m is under 0.01 eV. The first transition at that point whose mean Kane energy is 1 eV or more lies 1.53 eV higher.", "Direct absorption that is under 1 per μm, but can still matter in a thick piece, begins at the least direct gap of 1.77 eV.", "Some polarisation reaches 1 per μm at 2.35 eV, and at 3.34 eV all of them do, a spread of 0.99 eV. By axis, it is first reached at 2.35 eV across c and 3.34 eV along c. In between, the strongest absorption falls back to 1.9 per μm, at 3.13 eV.", "Up to 9 eV, the mean ε₂, smoothed by 0.1 eV, has peaks of 7.7 at 4.1 eV, 7.6 at 4.8 eV and 9.2 at 7.8 eV.", "Light of 589 nm lies above the direct gap, so the index there is the real part of a complex one, which we haven't tested and which can change fast with the wavelength. The mean index rises by 0.1507 from 656 to 486 nm, for an Abbe number of 11.3, which doesn't count, since the crystal absorbs at or near those wavelengths.", "Sunlight (AM1.5G) offers 20.8 mA/cm² above the band gap of 1.76 eV, of which a film 500 nm thick on a mirror, with no reflection at its front, absorbs 8.6. With only the radiative loss of a perfect absorber with that gap, a film's efficiency would be 11.3%."]}, "run_times": {"this_property": ["HSE06 single point with band energies (8 atoms, 147 k-points, bands at 5 k-points): 14 s on 16 vCPUs (AMD EPYC).", "r²SCAN single point with independent-particle optics (8 atoms, 147 k-points, 67 bands, k·p interpolation between the k-points): 15 s on 4 vCPUs (AMD EPYC).", "r²SCAN single point with independent-particle optics (8 atoms, 147 k-points, 1 k-point for the optics, 17 empty bands): 6 s on 4 vCPUs (AMD EPYC).", "Together these used 5.1 vCPU-minutes."]}}